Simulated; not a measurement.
{"formula": "Ca2Cr2O5", "space_group": "Ima2", "property": "infrared spectrum", "method": {"name": "r²SCAN+U (U = 1 eV on Cr), from the harmonic vibrations at Γ and the Born charges, with those charges from Berry phases, and with the electronic permittivity in HSE06", "program": "dft", "known_error": "In our tests of r²SCAN on 200 measured infrared and Raman lines of 41 crystals, half of the frequencies were within 1.6% and nine in ten within 7%, soft ones worst, but no intensity was compared with a measurement; none of those tests was on a magnet."}, "notes": ["In our tests HSE06's electronic permittivity was 5% below the measured one in MnO, and 7 to 25% below PBEsol+U's in four oxides.", "By symmetry, the optical modes are 12A2, seen in Raman spectra alone; and 13A1 + 12B1 + 14B2, seen in both Raman and infrared spectra.", "Only a few kinds of bond are examined in naming a mode's motion, so it may also stretch others.", "The lines are at their harmonic, transverse frequencies. Stability away from Γ wasn't calculated. Intensities are areas, averaged over directions and for a mole of the formula as it's written. A relative one has the largest as 100, and is null where symmetry forbids the line. Brackets give the direction of the field that is absorbed. Only the main shares of the kinetic energy are given.", "The remaining notes are on the crystal's structure and ground state.", "In our tests on oxides, the gap in r²SCAN with a U missed measured ones by 0.5 eV on average, and was about as often too wide as too narrow.", "r²SCAN+U can choose the wrong magnetic order, or give one to a crystal that really has none."], "caution": "Some of these results are doubtful; see the notes after them.", "values": {"infrared_active_lines": 39, "strongest_line_cm-1": 343, "its_intensity_km_per_mol": 1205, "total_intensity_km_per_mol": 7886, "highest_polar_longitudinal_frequency_cm-1": 784, "lines": [{"frequency_cm-1": 70, "symmetry": "B1 (∥ a)", "relative_intensity": 0, "raman_active": true, "kinetic_energy": "O 59%, Ca 41%"}, {"frequency_cm-1": 98, "symmetry": "B2 (∥ b)", "relative_intensity": 0, "raman_active": true, "kinetic_energy": "O 66%, Ca 28%"}, {"frequency_cm-1": 133, "symmetry": "A1 (∥ c)", "relative_intensity": 15, "raman_active": true, "kinetic_energy": "Ca 37%, Cr 33%, O 30%"}, {"frequency_cm-1": 156, "symmetry": "A2", "relative_intensity": null, "raman_active": true, "kinetic_energy": "Ca 82%"}, {"frequency_cm-1": 157, "symmetry": "A1 (∥ c)", "relative_intensity": 5, "raman_active": true, "kinetic_energy": "O 46%, Cr 28%, Ca 26%"}, {"frequency_cm-1": 165, "symmetry": "B1 (∥ a)", "relative_intensity": 0, "raman_active": true, "kinetic_energy": "O 63%, Ca 36%"}, {"frequency_cm-1": 165, "symmetry": "B2 (∥ b)", "relative_intensity": 0, "raman_active": true, "kinetic_energy": "Cr 50%, O 26%, Ca 24%"}, {"frequency_cm-1": 173, "symmetry": "A2", "relative_intensity": null, "raman_active": true, "kinetic_energy": "Ca 90%"}, {"frequency_cm-1": 183, "symmetry": "B2 (∥ b)", "relative_intensity": 0, "raman_active": true, "kinetic_energy": "Ca 60%, Cr 22%, O 18%"}, {"frequency_cm-1": 197, "symmetry": "A1 (∥ c)", "relative_intensity": 20, "raman_active": true, "kinetic_energy": "Cr 46%, O 34%, Ca 20%"}, {"frequency_cm-1": 203, "symmetry": "B1 (∥ a)", "relative_intensity": 3, "raman_active": true, "kinetic_energy": "O 52%, Ca 37%"}, {"frequency_cm-1": 211, "symmetry": "B1 (∥ a)", "relative_intensity": 0, "raman_active": true, "kinetic_energy": "Ca 75%"}, {"frequency_cm-1": 215, "symmetry": "B2 (∥ b)", "relative_intensity": 0, "raman_active": true, "kinetic_energy": "Ca 76%, Cr 16%"}, {"frequency_cm-1": 223, "symmetry": "A2", "relative_intensity": null, "raman_active": true, "kinetic_energy": "Ca 61%, O 36%"}, {"frequency_cm-1": 230, "symmetry": "B1 (∥ a)", "relative_intensity": 3, "raman_active": true, "kinetic_energy": "Ca 41%, Cr 30%, O 30%"}, {"frequency_cm-1": 235, "symmetry": "A1 (∥ c)", "relative_intensity": 1, "raman_active": true, "kinetic_energy": "Ca 69%, O 27%"}, {"frequency_cm-1": 239, "symmetry": "B2 (∥ b)", "relative_intensity": 31, "raman_active": true, "kinetic_energy": "Ca 57%, Cr 27%, O 16%"}, {"frequency_cm-1": 240, "symmetry": "A2", "relative_intensity": null, "raman_active": true, "kinetic_energy": "Cr 77%, O 19%"}, {"frequency_cm-1": 250, "symmetry": "A2", "relative_intensity": null, "raman_active": true, "kinetic_energy": "O 69%, Ca 16%, Cr 15%"}, {"frequency_cm-1": 270, "symmetry": "B1 (∥ a)", "relative_intensity": 2, "raman_active": true, "kinetic_energy": "Cr 48%, O 33%, Ca 19%"}, {"frequency_cm-1": 272, "symmetry": "B2 (∥ b)", "relative_intensity": 6, "raman_active": true, "kinetic_energy": "Cr 49%, O 36%, Ca 16%"}, {"frequency_cm-1": 283, "symmetry": "A1 (∥ c)", "relative_intensity": 0, "raman_active": true, "kinetic_energy": "O 48%, Cr 27%, Ca 24%"}, {"frequency_cm-1": 292, "symmetry": "B2 (∥ b)", "relative_intensity": 0, "raman_active": true, "kinetic_energy": "Cr 73%, O 22%"}, {"frequency_cm-1": 300, "symmetry": "A1 (∥ c)", "relative_intensity": 2, "raman_active": true, "kinetic_energy": "O 72%, Ca 18%"}, {"frequency_cm-1": 311, "symmetry": "A2", "relative_intensity": null, "raman_active": true, "kinetic_energy": "O 94%"}, {"frequency_cm-1": 319, "symmetry": "B1 (∥ a)", "relative_intensity": 30, "raman_active": true, "kinetic_energy": "O 76%, Cr 20%"}, {"frequency_cm-1": 321, "symmetry": "A1 (∥ c)", "relative_intensity": 0, "raman_active": true, "kinetic_energy": "Ca 72%, O 27%"}, {"frequency_cm-1": 323, "symmetry": "A2", "relative_intensity": null, "raman_active": true, "kinetic_energy": "O 91%"}, {"frequency_cm-1": 335, "symmetry": "A2", "relative_intensity": null, "raman_active": true, "kinetic_energy": "O 73%, Ca 26%"}, {"frequency_cm-1": 343, "symmetry": "B1 (∥ a)", "relative_intensity": 100, "raman_active": true, "kinetic_energy": "O 74%, Cr 19%"}, {"frequency_cm-1": 364, "symmetry": "B2 (∥ b)", "relative_intensity": 0, "raman_active": true, "kinetic_energy": "O 95%"}, {"frequency_cm-1": 375, "symmetry": "B2 (∥ b)", "relative_intensity": 0, "raman_active": true, "kinetic_energy": "O 88%"}, {"frequency_cm-1": 376, "symmetry": "A1 (∥ c)", "relative_intensity": 21, "raman_active": true, "kinetic_energy": "O 68%, Cr 32%"}, {"frequency_cm-1": 407, "symmetry": "B1 (∥ a)", "relative_intensity": 34, "raman_active": true, "kinetic_energy": "O 65%, Cr 30%"}, {"frequency_cm-1": 407, "symmetry": "B2 (∥ b)", "relative_intensity": 44, "raman_active": true, "kinetic_energy": "O 68%, Cr 31%"}, {"frequency_cm-1": 408, "symmetry": "A1 (∥ c)", "relative_intensity": 13, "raman_active": true, "kinetic_energy": "O 73%, Cr 26%"}, {"frequency_cm-1": 411, "symmetry": "A1 (∥ c)", "relative_intensity": 0, "raman_active": true, "kinetic_energy": "O 87%"}, {"frequency_cm-1": 450, "symmetry": "A2", "relative_intensity": null, "raman_active": true, "kinetic_energy": "Cr 78%"}, {"frequency_cm-1": 465, "symmetry": "B2 (∥ b)", "relative_intensity": 5, "raman_active": true, "kinetic_energy": "O 59%, Cr 41%", "motion": "stretches Cr–O"}, {"frequency_cm-1": 468, "symmetry": "B1 (∥ a)", "relative_intensity": 3, "raman_active": true, "kinetic_energy": "Cr 66%, O 30%"}, {"frequency_cm-1": 486, "symmetry": "A2", "relative_intensity": null, "raman_active": true, "kinetic_energy": "O 100%"}, {"frequency_cm-1": 583, "symmetry": "A2", "relative_intensity": null, "raman_active": true, "kinetic_energy": "O 83%, Cr 17%", "motion": "stretches Cr–O"}, {"frequency_cm-1": 604, "symmetry": "B2 (∥ b)", "relative_intensity": 38, "raman_active": true, "kinetic_energy": "O 83%, Cr 17%", "motion": "stretches Cr–O"}, {"frequency_cm-1": 606, "symmetry": "B1 (∥ a)", "relative_intensity": 96, "raman_active": true, "kinetic_energy": "O 78%, Cr 21%", "motion": "stretches Cr–O"}, {"frequency_cm-1": 622, "symmetry": "A1 (∥ c)", "relative_intensity": 33, "raman_active": true, "kinetic_energy": "O 81%, Cr 19%", "motion": "stretches Cr–O"}, {"frequency_cm-1": 638, "symmetry": "A1 (∥ c)", "relative_intensity": 77, "raman_active": true, "kinetic_energy": "O 82%, Cr 18%", "motion": "stretches Cr–O"}, {"frequency_cm-1": 653, "symmetry": "B2 (∥ b)", "relative_intensity": 62, "raman_active": true, "kinetic_energy": "O 87%", "motion": "stretches Cr–O"}, {"frequency_cm-1": 670, "symmetry": "B1 (∥ a)", "relative_intensity": 0, "raman_active": true, "kinetic_energy": "O 100%", "motion": "stretches Cr–O"}, {"frequency_cm-1": 670, "symmetry": "B2 (∥ b)", "relative_intensity": 7, "raman_active": true, "kinetic_energy": "O 98%", "motion": "stretches Cr–O"}, {"frequency_cm-1": 679, "symmetry": "A1 (∥ c)", "relative_intensity": 0, "raman_active": true, "kinetic_energy": "O 93%", "motion": "stretches Cr–O"}, {"frequency_cm-1": 799, "symmetry": "A2", "relative_intensity": null, "raman_active": true, "kinetic_energy": "O 99%", "motion": "stretches Cr–O"}]}, "structure": {"cell": {"a": 14.945, "b": 5.521, "c": 5.341}, "sites": [["Ca", "8c", 0.1039, 0.0213, 0], ["Cr", "4a", 0, 0, 0.4953], ["Cr", "4b", 0.25, 0.5663, 0.0489], ["O", "4b", 0.25, 0.6197, 0.4026], ["O", "8c", 0.013, 0.7483, 0.2466], ["O", "8c", 0.1357, 0.0576, 0.4856]], "relaxed_in": "r²SCAN+U (U = 1 eV on Cr)", "starting_structure": "a calculated one from the Materials Project"}, "ground_state": {"method": "r²SCAN+U", "program": "dft", "energy_above_hull_meV_per_atom": 157, "magnetic_order": "antiferromagnetic"}, "notes_on_the_results": {"notes": ["The second strongest line, at 606 cm⁻¹, is 96% as strong as the strongest, so a small error could make them change places.", "The Born charges, as means over directions and each element's atoms, are 2.48 for Ca, 3.24 for Cr and −2.29 for O. A line's dipole needn't follow from the mean Born charges, since their principal values run from 1.96 to 4.73 for Cr and from −3.98 to −1.41 for O."]}, "run_times": {"this_property": ["r²SCAN+U finite-difference Γ-point phonons with their ground state (36 atoms, 60 k-points, spin-polarised): 75 min on 16 vCPUs (AMD EPYC).", "r²SCAN+U single point with Berry-phase polarisation, 30 runs (36 atoms, 147 k-points, spin-polarised): 5.7 to 22 min each on 16 vCPUs (AMD EPYC), summing to 6.1 h.", "HSE06 single point (36 atoms, 18 k-points, spin-polarised): 1.8 min on 16 vCPUs (AMD EPYC).", "HSE06 DFPT permittivity and Born charges with their ground state (36 atoms, 18 k-points, spin-polarised): 92 min on 32 vCPUs (AMD EPYC).", "Together these used 167 vCPU-hours."]}}